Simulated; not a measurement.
{"formula": "LaScSb", "space_group": "P4/nmm", "property": "optical response and colour of a metal", "method": {"name": "r²SCAN+rVV10", "program": "dft", "known_error": "In our tests on 21 metals, its reflectance near 633 nm missed the measured one by 4 percentage points in the median, but by 19 to 28 in copper, TiN and AuAl₂, and in an earlier test by 38 in VN."}, "notes": ["The spectrum is that of independent particles, without local fields or spin–orbit coupling. The free electrons' damping isn't calculated, but taken as 0.1 eV. The transitions between bands are smeared by 0.1 eV, and their lifetimes, which would smooth peaks and dips, are left out.", "A reflectance is a flat surface's at normal incidence, and the colour is that of its mirror reflection in daylight. They and ε are means over polarisations. The film is free-standing and has that mean ε, and the sunlight is AM1.5G. The sphere is far smaller than the wavelength, and a value for a range is a mean over photon energy. The dip is the lowest clear local minimum from 390 to 750 nm, and its place is only rough.", "These are the figures of the magnetic order that is given, and can change much with that order. The plasma energy and colour can be far off if the moments are false. r²SCAN+rVV10 misplaces the f levels of La, so the transitions from or to them are unreliable.", "The lowest plasmon is taken as the first energy at which ε₁ rises through zero with an ε₂ under 2, or under 5 if that zero is sharp. The strongest peak of energy loss can lie far higher. Over 8 eV ε₁ often grazes zero, so the plasmon can be many eV wide, and another zero could have counted. Its energy hasn't been tested against measurement.", "The remaining notes are on the crystal's structure and ground state.", "r²SCAN+rVV10 can give a metal moments that are too large, or that the real one lacks, and can choose the wrong order."], "caution": "The crystal's structure or ground state is in some doubt; see the notes after the results.", "structure": {"origin_choice": 2, "cell": {"a": 4.435, "c": 8.655}, "sites": [["La", "2c", 0.25, 0.25, 0.3556], ["Sc", "2a", 0.75, 0.25, 0], ["Sb", "2c", 0.25, 0.25, 0.7602]], "relaxed_in": "r²SCAN+rVV10", "starting_structure": "a calculated one from the Alexandria database"}, "values": {"unscreened_plasma_energy_of_free_electrons_eV": 2.15, "least_unscreened_plasma_energy_over_polarisations_eV": 1.82, "polarisation_of_plasmon_and_onset": "across c", "lowest_plasmon_eV": 13.93, "interband_onset_eV": null, "reflectance_percent": {"450 nm": 37, "550 nm": 33, "633 nm": 39, "650 nm": 40}, "permittivity_at_633_nm": {"ε1": 4.2, "ε2": 11}, "dip_in_reflectance": {"wavelength_nm": 540, "reflectance_percent": 33}, "interband_ε2": {"0.5 eV": 33, "0.75 eV": 24, "1 eV": 18, "1.25 eV": 14, "1.5 eV": 13, "2 eV": 11, "3 eV": 11, "5 eV": 6.8}, "colour_CIELAB": {"L*": 66, "a*": 5, "b*": -2, "C*": 6}, "sunlight_absorbed_by_an_opaque_piece_percent": 57, "daylight_through_a_10_nm_film_percent": 43, "width_of_hyperbolic_range_eV": 0.0, "absorption_of_a_small_sphere_in_water_um2_per_um3": {"400 to 700 nm": 15, "700 to 1350 nm": 7.7}, "mean_interband_ε2_from_800_to_2500_nm": 20}, "ground_state": {"method": "r²SCAN+rVV10", "program": "dft", "energy_above_hull_meV_per_atom": 7, "magnetic_order": "ferromagnetic", "kind_of_order_is_decided_in_this_method": false}, "notes_on_the_results": {"notes": ["The free electrons' plasma energy is 2.15 eV (2.3 across c and 1.8 along c). The plasmon is given for light polarised across c, where the crystal conducts best. That polarisation's ε₁ first rises through zero at 0.98 eV, but with an ε₂ of 13 that is too damped to count as a plasmon. The lowest zero that is sharp, or has little loss, is the plasmon at 13.93 eV.", "Up to 8 eV, the mean ε₂ of the transitions between bands has local peaks of 11 at 3.9 eV and 8.5 at 6.0 eV. For light polarised across c, the ε₂ of the transitions between bands is already over 1 at 0.3 eV, the lowest energy that is looked at, so no onset is given. A clear window, in which it stays under 1 just above the plasmon, is looked for only where the plasmon lies under 5 eV.", "The absorption of a small sphere of it in water has no strong, clear peak between 0.5 and 5 eV, but rises to 66 μm² per μm³ by 5 eV. The sphere's plasmon needs ε₁ near −3.5 and a small ε₂.", "From 0.3 eV, the lowest energy that is looked at, to 0.97 eV, ε₁ is negative for one polarisation and positive for another, and that is the widest of several such stretches. But to count as hyperbolic it has to be larger in size than ε₂ in both, and no such range is 0.05 eV wide. Within that stretch it comes nearest at 0.37 eV, where ε is −17 + 53i across c and 10 + 30i along c.", "The remaining notes are on the crystal's structure and ground state.", "The crystal lies 7 meV per atom above another structure of this formula, one from the Materials Project in space group I4/mmm.", "The magnetic order is undecided, since the lowest states are too close to rank with confidence."]}, "run_times": {"this_property": ["r²SCAN+rVV10 single point with independent-particle optics (6 atoms, 512 k-points, 121 bands, k·p interpolation between the k-points, spin-polarised): 2.5 min on 4 vCPUs (AMD EPYC)."]}}